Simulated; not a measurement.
{"formula": "GdNbO4", "space_group": "P2/c", "property": "electric field gradients and quadrupole couplings", "method": {"name": "r²SCAN", "program": "dft", "known_error": "In our tests on 74 crystals, none a known magnet or with a U, 83 quadrupole couplings lay typically 10% from the measured ones, but small ones can be far off, and in four salts with nearly degenerate d orbitals Fe's Mössbauer splittings were mostly 1.6 to 3 times too large."}, "notes": ["The gradients are for atoms at rest. Vzz is the tensor's principal value of largest size. A coupling is the size of eQVzz/h, for the isotope's tabulated quadrupole moment Q (Stone, IAEA, INDC(NDS)-0833, 2021). A site's number counts its element's sites in the structure's order.", "Spin–orbit coupling is left out, which can move the gradients at and beside Gd. In our tests it moved some heavy elements' by next to nothing, and Bi's in Bi₂Se₃ by over half.", "The gradient at Gd is less sure than the known error says: in our tests on three metals, Gd's was 0.4 to 1.6 times the measured one.", "The gradients are those of the magnetic state, whose order, uneven filling of the orbitals or slight distortion can give a site a gradient or an asymmetry that the structure's symmetry forbids. Where it makes a site's atoms differ, the largest is given. An NQR line leaves out the hyperfine field of that order, which would split it.", "The remaining notes are on the crystal's structure and ground state.", "In a wide-gap oxide of Ti, V, Nb, Ta, Mo or W, the gap in r²SCAN is typically 0 to 15% below the measured edge of absorption, by our tests.", "r²SCAN can choose the wrong magnetic order, or give one to a crystal that really has none."], "caution": "Some of these results are doubtful; see the notes after them.", "structure": {"cell": {"a": 5.154, "b": 5.495, "c": 5.363, "beta": 95.86}, "sites": [["Gd", "2e", 0, 0.2404, 0.25], ["Nb", "2f", 0.5, 0.6999, 0.25], ["O", "4g", 0.2555, 0.0836, 0.5995], ["O", "4g", 0.2668, 0.4397, 0.9811]], "relaxed_in": "r²SCAN", "starting_structure": "a calculated one from the Alexandria database"}, "values": {"sites": {"Gd": {"Vzz_1e21_V_per_m2": -6.69, "asymmetry": 0.69, "isotope": "155Gd", "quadrupole_coupling_size_MHz": 205, "highest_NQR_line_MHz": 111}, "Nb": {"Vzz_1e21_V_per_m2": -12.0, "asymmetry": 0.14, "Vzz_axis": "along a", "isotope": "93Nb", "quadrupole_coupling_size_MHz": 92.7, "highest_NQR_line_MHz": 15.4}, "O1": {"Vzz_1e21_V_per_m2": -0.85, "asymmetry": 0.69, "isotope": "17O", "quadrupole_coupling_size_MHz": 0.529, "highest_NQR_line_MHz": 0.147}, "O2": {"Vzz_1e21_V_per_m2": 1.91, "asymmetry": 0.89, "isotope": "17O", "quadrupole_coupling_size_MHz": 1.18, "highest_NQR_line_MHz": 0.319}}}, "ground_state": {"method": "r²SCAN", "program": "dft", "energy_above_hull_meV_per_atom": 0, "magnetic_order": "antiferromagnetic"}, "notes_on_the_results": {"notes": ["By Löwdin's projections, Nb's d orbitals hold 3.05 electrons, and dxy + dx²−y² − (dxz + dyz)/2 − dz² is −0.07, with z along the axis of Vzz. These counts move charge from anions to cations, so they compare only between sites with like neighbours, and to about 0.03 electron. A positive imbalance makes Vzz more positive, but uneven p orbitals, which aren't counted, often outweigh it.", "Where the asymmetry is near 1, Vzz's sign and axis say little."]}, "run_times": {"this_property": ["r²SCAN single point with electric field gradients (12 atoms, 280 k-points, spin-polarised): 27 s on 16 vCPUs (AMD EPYC).", "r²SCAN single point (12 atoms, 280 k-points, spin-polarised): 40 s on 16 vCPUs (AMD EPYC).", "Together these used 18 vCPU-minutes."]}}